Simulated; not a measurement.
{"formula": "SbSBr", "space_group": "Pnma", "property": "band gap under pressure", "method": {"name": "r²SCAN+rVV10, from cells of slightly less and more volume with the shape and atoms relaxed, at 0 K", "program": "dft", "known_error": "In our tests of r²SCAN on nine mostly stiff crystals without moments, the gap's dE/d ln V was on average 1.0 eV from the measured one and its dE/dP 7 meV per GPa, though a soft crystal's error per GPa can be many times that."}, "notes": ["Its molecules, chains or layers are only weakly bound to one another, so the modulus, and any slope per GPa, is rough.", "The slopes leave out spin–orbit coupling, which can change them.", "The remaining notes are on the crystal's structure and ground state.", "The gap in r²SCAN+rVV10 is typically 20 to 30% too narrow, by our tests."], "caution": "Some of these results are doubtful; see the notes after them.", "values": {"gap_slope_with_pressure_meV_per_GPa": -48.3, "gap_slope_with_log_volume_eV": 1.09, "least_direct_gap_slope_with_log_volume_eV": -0.05, "hydrostatic_bulk_modulus_GPa": 22.6}, "structure": {"cell": {"a": 8.332, "b": 3.948, "c": 9.774}, "sites": [["Sb", "4c", 0.1199, 0.25, 0.1331], ["S", "4c", 0.339, 0.25, 0.4531], ["Br", "4c", 0.0129, 0.25, 0.6762]], "relaxed_in": "r²SCAN+rVV10", "starting_structure": "a measured one from the Crystallography Open Database"}, "ground_state": {"method": "r²SCAN+rVV10", "program": "dft", "energy_above_hull_meV_per_atom": 0, "band_gap_eV": 1.96, "band_gap_with_spin_orbit_eV": 1.88, "magnetic_order": "none"}, "notes_on_the_results": {"notes": ["With 2% less and more volume (steps of 0.02 in ln V), and the shape and atoms relaxed, the pressure changes by +0.49 and −0.41 GPa, which is a bulk modulus of 22.6 GPa. Each 1% of volume changes a by 0.44%, b by 0.15% and c by 0.42%.", "The r²SCAN+rVV10 gap changes by −23 meV when squeezed and by +21 meV when stretched, so dE/d ln V is 1.09 eV and dE/dP is −48.3 meV per GPa.", "The least direct gap changes by 0 meV when squeezed and by −2 meV when stretched, so its dE/d ln V is −0.05 eV and its dE/dP is 2.1 meV per GPa. The two sides differ, so that slope is rough.", "A slope of under 1 eV in the volume is within the method's error, so even its sign is unsure."]}, "run_times": {"this_property": ["r²SCAN+rVV10 relaxation in a fixed cell, 8 runs (12 atoms, 126 k-points): from 11 s (4 steps) to 19 s (7 steps) on 16 vCPUs (AMD EPYC), summing to 1.9 min.", "r²SCAN+rVV10 single point with band energies, 3 runs (12 atoms, 36 k-points, bands at 61 k-points): 6 to 9 s each on 16 vCPUs (AMD EPYC), summing to 23 s.", "Together these used 36 vCPU-minutes."]}}